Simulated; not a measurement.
{"formula": "Sr2PdTeO6", "space_group": "C2/m", "property": "Bader charges", "method": {"name": "r²SCAN, with Bader's analysis of the density", "program": "our DFT code", "known_error": "In our tests on over 100 crystals, our DFT code's and VASP's mean charges of an element differed by 0.01 e in the median, and by about 0.3 e at most, in perchlorates, where our DFT code's match a calculation with all the electrons."}, "notes": ["Sites are numbered by element in the order of the structure's list, and are given only where an element's atoms differ by 0.05 e or more.", "A Bader charge is not an oxidation state: in a salt it's usually smaller, and in an alloy it also counts how the atoms share the space.", "Our own script averages the atoms' charges, and gives any maximum of the density on a bond between two like atoms of a non-metal or metalloid to those atoms.", "The values leave out spin–orbit coupling.", "The remaining notes are on the crystal's structure and ground state.", "In our tests on compounds of Rh, Ir, Pd, Pt or Au with oxygen or a halogen, the gap in r²SCAN was typically 30 to 50% narrower than HSE06's, which may itself be too wide."], "values": {"mean_charges_e": {"Sr": 1.63, "Pd": 0.88, "Te": 3.37, "O": -1.25}, "charges_of_unlike_sites_e": {"O1": -1.32, "O2": -1.22}, "mean_basin_volumes_Å3": {"Sr": 16.3, "Pd": 17.1, "Te": 8.7, "O": 13.3}}, "structure": {"cell": {"a": 10.762, "b": 5.406, "c": 5.052, "beta": 109.76}, "sites": [["Sr", "4i", 0.2309, 0, 0.7158], ["Pd", "2a", 0, 0, 0], ["Te", "2d", 0, 0.5, 0.5], ["O", "4i", 0.3263, 0, 0.2307], ["O", "8j", 0.0715, 0.2494, 0.3115]], "relaxed_in": "r²SCAN", "starting_structure": "a calculated one from the Alexandria database"}, "ground_state": {"method": "r²SCAN", "program": "our DFT code", "energy_above_hull_meV_per_atom": 14, "magnetic_order": "none"}, "run_times": {"this_property": ["Our DFT code, r²SCAN single point with Bader charges (10 atoms, 270 k-points): 16 s on 4 vCPUs (AMD EPYC)."]}}